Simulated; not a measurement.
{"series": "Sn adatoms on faces of Pd", "what_changes": "the face", "about": "These values are gathered from the members' own records, and the series may have further members that aren't given here. A pair of members is compared in the methods that have both. The methods disagree on it if two put it in opposite orders, each by more than any stated margin, and it's otherwise too close to tell if one is within that margin. Signs are counted likewise. A percentage is null where the mean size is within the margin. Agreement between methods doesn't show that they're right.", "quantities": [{"quantity": "barrier for hopping, in the easiest direction, in eV", "methods_and_checks": ["Plane-wave PAW in the DFT code. Sites and paths were searched on a learned potential that was corrected to each member's first method, and were converged in every semilocal one, while any hybrid's values are single points. A barrier for hopping is the highest saddle on the lowest route that was found from the adatom's lowest site to a copy of it, less that site's energy. On flat faces, mostly of metals, r²SCAN+rVV10's barriers have a median error of 26% against 87 measurements, which misses our mark of 20%."], "members": [{"member": "Pd(100)", "note": "Its own record lists a doubt.", "PBEsol": 0.916, "r²SCAN+rVV10": 0.921, "RPBE": 0.794}, {"member": "Pd(111)", "note": "Its own record lists a doubt.", "PBEsol": 0.137, "r²SCAN+rVV10": 0.14, "RPBE": 0.123}], "agreement": {"margin": 0.02, "all methods": {"on_each_member's_sign": {"agree": 2, "disagree": 0}, "on_each_pair's_order": {"agree": 1, "disagree": 0}}, "r²SCAN+rVV10 against PBEsol": {"on_each_member's_sign": {"agree": 2, "disagree": 0}, "on_each_pair's_order": {"agree": 1, "disagree": 0}, "mean_difference": 0.004, "mean_absolute_difference_as_percent_of_the_mean_size": 0.8, "mean_absolute_difference_in_changes_between_members_as_percent_of_their_mean_size": 0.3}, "RPBE against PBEsol": {"on_each_member's_sign": {"agree": 2, "disagree": 0}, "on_each_pair's_order": {"agree": 1, "disagree": 0}, "mean_difference": -0.068, "mean_absolute_difference_as_percent_of_the_mean_size": 12.9, "mean_absolute_difference_in_changes_between_members_as_percent_of_their_mean_size": 13.9}}}, {"quantity": "adsorption energy, in eV", "methods_and_checks": ["Plane-wave PAW in the DFT code. Sites and paths were searched on a learned potential that was corrected to each member's first method, and were converged in every semilocal one, while any hybrid's values are single points. An adsorption energy is from the clean slab and the free atom, and is negative where the atom binds. Against 26 measured adsorption energies of metal atoms, nearly all on metals, r²SCAN+rVV10's median error is 26% (0.53 eV; always guessing the measured median gives 15%), and it binds too strongly in 21. That misses our mark of 10%."], "members": [{"member": "Pd(100)", "note": "Its own record lists a doubt.", "PBEsol": -5.774, "r²SCAN+rVV10": -5.596, "RPBE": -4.646}, {"member": "Pd(111)", "note": "Its own record lists a doubt.", "PBEsol": -5.32, "r²SCAN+rVV10": -5.13, "RPBE": -4.272}], "agreement": {"margin": 0.02, "all methods": {"on_each_member's_sign": {"agree": 2, "disagree": 0}, "on_each_pair's_order": {"agree": 1, "disagree": 0}}, "r²SCAN+rVV10 against PBEsol": {"on_each_member's_sign": {"agree": 2, "disagree": 0}, "on_each_pair's_order": {"agree": 1, "disagree": 0}, "mean_difference": 0.184, "mean_absolute_difference_as_percent_of_the_mean_size": 3.3, "mean_absolute_difference_in_changes_between_members_as_percent_of_their_mean_size": 2.6}, "RPBE against PBEsol": {"on_each_member's_sign": {"agree": 2, "disagree": 0}, "on_each_pair's_order": {"agree": 1, "disagree": 0}, "mean_difference": 1.09, "mean_absolute_difference_as_percent_of_the_mean_size": 19.6, "mean_absolute_difference_in_changes_between_members_as_percent_of_their_mean_size": 17.6}}}]}